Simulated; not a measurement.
{"material": "amorphous SiO₂/largely crystalline HfO₂ with an oxide layer of 75% Mo and 25% Ti", "family": "dipole layers between amorphous silica and largely crystalline hafnia", "design": {"dopant": "Mo", "codopant": "Ti", "share": 25}, "added_cations_1e14_per_cm2": {"Mo": 5.44, "Ti": 1.81}, "method": "Learned potentials made this structure. NEP89 quenched the two films, and PET-MAD relaxed them, and then, with every mass set to 25 u, melted the middle of the stack at 5000 K, held it at 3200 K for 4.5 ps, cooled it to 1400 K in 9 ps and then to 100 K, and relaxed it. r²SCAN at 500 eV (PAW, Γ point, dipole correction) then relaxed it for up to 12 steps, towards 0.12 eV/Å. Atoms tagged 0 stayed where the potentials put them, and those tagged 2 moved as one body. The undoped stacks' and crystalline oxides' values were calculated beforehand in the DFT code, with the same PAW files. A threshold shift is the vacuum step of a blank, which is the same stack with a layer of HfO₂, less this stack's.", "check_against_measurements": "This method missed its check: for six elements, differences between mean shifts were 0.32 V off, where 0.25 was allowed and predicting no change gives 0.44. That supports a large change's direction, and not its size. The other quantities are unchecked. No measured shift was compared for Mo. Measured with Ti alone, in other stacks: about +0.25 V for 1 nm of its oxide (Maeng et al., Applied Physics Letters 96, 082905, 2010).", "limits": "There is no silicon channel, gate metal or fixed charge, and the layer was put at the interface by hand. The potentials have no explicit long-range electrostatics. PET-MAD's energies favour large dipoles more than r²SCAN's do, so it probably exaggerates differences between layers. The slab's free faces can set its gap. The melt's height is fixed by an assumed volume for each oxide, which the added thickness mostly repeats.", "note": "This is one small glass. Its step scatters from glass to glass by 0.6 to 1.2 V, depending on the layer, so only the mean of many is a prediction. A state's shares are as the DFT code divides it among the atoms, and another division would give other shares.", "zero_of_the_shifts": "The blank only adds HfO₂ to HfO₂, which should shift nothing, yet its vacuum step lies 0.26 ± 0.05 V from that of the stack with no layer, for an unknown cause. So the zero of these shifts is unsure by about that much, and those from the blank were mostly more negative than the measured ones.", "threshold_shift_of_all_cells_V": {"mean": -0.298, "standard_error": 0.073, "cells": 119, "mean_from_the_stack_with_no_layer": -0.015}, "left_out_of_the_mean_because": "the gap was under 0.2 eV", "r2SCAN": {"vacuum_step_hafnia_less_silica_eV": -2.878, "slab_gap_eV": 0.037, "highest_filled_state_shares": {"Si": 0.06, "O": 0.94, "Hf": 0.0, "Mo": 0.0, "Ti": 0.0}, "lowest_empty_state_shares": {"Si": 0.0, "O": 0.36, "Hf": 0.02, "Mo": 0.57, "Ti": 0.06}, "threshold_shift_V": 1.482, "largest_force_left_eV_per_angstrom": 0.574, "dopants": {"Mo": {"effective_coordination_number": 4.02, "oxygen_bond_angstrom": 1.795, "share_of_its_oxygens_on_Si": 0.15, "share_of_its_oxygens_on_Hf": 0.46}, "Ti": {"effective_coordination_number": 4.64, "oxygen_bond_angstrom": 1.873, "share_of_its_oxygens_on_Si": 0.3, "share_of_its_oxygens_on_Hf": 0.4}}, "Si_O_Si_bridges": 44, "oxygens_on_one_Si": 8, "O_O_bonds": 0}, "structure_from_the_learned_potentials": {"cell_angstrom": [10.5, 10.5, 30.0], "elements": "Si O O Si O O O O O O O O O O Si O O O O Si O Si O Si O O O Si O O Si O Si Si O O O O O Si O O Si Si Si Si Si O O O O O O Si Si O O O Si Si Si Si O O O O O O Si Si O O O O Hf O O Hf Hf O O Hf O O O O O Hf Hf O O Hf Hf O O Hf O O O O O Hf O O O Hf Hf Hf O O Hf O O O Hf O O O O O O O O Hf O Hf Hf Hf Hf O O O O O O O O Hf Hf Hf Hf O O O O O Mo Mo O O O O O Mo O Ti O O O Mo O O O O O O Ti Mo O O O O O Mo", "tags": "100111110011010010000000101011011001100100010100000110010011110011111001221221222221111112221121211121212221121212221122112211212111221212221111111111111111111111111111111111", "positions_angstrom": [[6.186, 5.672, 9.626], [6.033, 1.217, 6.192], [3.886, 8.082, 8.508], [4.74, 5.124, 12.218], [0.33, 1.969, 11.296], [10.428, 7.217, 11.45], [0.039, 0.697, 8.99], [0.991, 4.823, 11.952], [4.447, 2.524, 7.919], [1.002, 2.716, 5.156], [4.121, 3.659, 11.826], [7.95, 2.239, 11.402], [8.086, 0.843, 7.878], [1.653, 7.833, 9.719], [3.244, 1.565, 8.449], [6.092, 9.52, 7.725], [9.103, 5.016, 15.813], [9.304, 9.105, 7.927], [6.905, 5.936, 5.921], [1.547, 9.244, 5.759], [5.449, 5.414, 8.171], [9.769, 4.477, 8.388], [0.288, 3.91, 7.288], [2.596, 6.413, 5.882], [6.652, 0.061, 12.2], [10.462, 9.365, 5.48], [8.482, 10.332, 10.293], [6.982, 0.121, 6.895], [5.851, 4.693, 13.406], [7.209, 6.863, 9.626], [2.14, 1.703, 5.77], [8.982, 4.752, 11.452], [3.574, 7.801, 13.155], [4.805, 9.402, 8.696], [7.857, 9.764, 5.826], [9.031, 3.307, 9.222], [2.185, 8.12, 12.408], [8.753, 5.523, 7.698], [1.642, 5.239, 5.284], [3.885, 2.254, 12.619], [5.622, 3.816, 6.02], [9.032, 7.354, 5.864], [8.516, 5.862, 6.134], [8.039, 0.637, 11.619], [4.952, 2.414, 6.368], [0.982, 0.869, 10.288], [9.152, 8.893, 6.292], [4.192, 6.049, 5.863], [2.104, 0.169, 5.218], [2.278, 7.878, 5.177], [9.487, 4.816, 5.273], [2.431, 1.55, 9.878], [0.961, 9.916, 11.056], [5.515, 5.344, 6.536], [2.284, 7.912, 8.26], [5.271, 9.611, 10.211], [2.138, 6.531, 7.437], [2.01, 1.713, 7.407], [9.107, 10.475, 8.793], [1.15, 8.291, 11.174], [10.341, 5.615, 11.073], [8.162, 3.622, 10.57], [3.814, 0.082, 8.286], [1.738, 9.137, 7.363], [0.1, 5.358, 9.497], [4.041, 4.712, 19.199], [6.745, 4.178, 10.1], [4.18, 0.853, 11.875], [5.186, 10.075, 11.734], [0.465, 4.179, 5.698], [3.65, 2.209, 5.421], [5.086, 5.881, 10.853], [7.188, 10.148, 24.778], [1.94, 3.137, 24.795], [4.809, 10.079, 19.293], [1.94, 10.142, 24.783], [4.384, 6.634, 24.844], [2.239, 8.382, 20.728], [5.813, 3.138, 23.304], [9.628, 3.141, 24.841], [7.188, 3.145, 24.771], [0.568, 10.143, 23.311], [9.629, 6.645, 24.835], [6.656, 4.987, 16.086], [0.792, 8.362, 19.366], [4.346, 9.838, 17.212], [3.814, 1.632, 19.044], [10.178, 10.164, 19.501], [10.055, 3.156, 19.478], [1.94, 6.645, 24.794], [4.384, 3.132, 24.839], [0.57, 3.144, 23.32], [2.248, 4.876, 20.756], [0.799, 3.173, 21.187], [9.953, 4.892, 23.026], [7.59, 1.546, 17.409], [1.976, 8.39, 22.832], [6.086, 10.155, 21.169], [3.384, 10.226, 20.746], [6.077, 3.262, 18.195], [7.224, 8.392, 22.826], [7.463, 8.452, 20.714], [9.951, 8.394, 23.02], [6.334, 1.026, 19.065], [1.979, 4.895, 22.838], [8.482, 8.393, 24.408], [3.232, 1.385, 24.417], [7.519, 1.263, 20.75], [8.538, 3.158, 20.874], [7.226, 4.9, 22.822], [2.223, 1.432, 20.739], [4.383, 10.135, 24.842], [6.708, 5.826, 18.723], [9.629, 10.143, 24.834], [8.479, 1.392, 24.406], [7.223, 1.393, 22.82], [6.097, 6.566, 21.106], [3.351, 3.131, 20.97], [9.952, 1.396, 23.022], [4.696, 1.386, 23.02], [0.912, 10.17, 21.19], [3.384, 6.588, 20.811], [4.702, 4.889, 23.029], [3.232, 8.384, 24.417], [8.682, 10.141, 21.041], [7.554, 5.035, 20.643], [8.48, 4.892, 24.409], [10.166, 6.614, 19.439], [5.814, 10.138, 23.309], [0.886, 6.594, 21.198], [5.995, 3.202, 20.906], [8.746, 8.6, 19.102], [1.976, 1.397, 22.832], [4.7, 8.386, 23.026], [1.033, 3.707, 16.262], [7.19, 6.644, 24.788], [10.165, 9.955, 17.453], [0.57, 6.643, 23.317], [5.819, 6.639, 23.314], [3.235, 4.886, 24.422], [4.831, 6.778, 19.34], [8.682, 6.705, 20.887], [3.553, 8.376, 19.125], [8.924, 4.905, 19.109], [9.181, 2.97, 17.448], [9.209, 8.966, 15.142], [9.744, 0.04, 14.539], [7.724, 5.954, 17.119], [0.917, 0.032, 14.426], [4.245, 3.96, 15.833], [10.121, 3.114, 13.954], [9.206, 1.412, 15.62], [1.931, 8.238, 16.912], [9.947, 3.455, 15.779], [8.842, 1.323, 19.158], [0.836, 3.13, 12.571], [4.397, 6.836, 17.265], [7.522, 10.154, 17.013], [6.739, 2.424, 15.755], [5.619, 3.608, 14.943], [0.923, 4.897, 19.226], [4.718, 8.801, 12.603], [0.871, 1.459, 19.258], [9.423, 6.879, 17.469], [4.914, 2.254, 13.883], [6.055, 8.452, 19.259], [8.831, 8.867, 17.126], [3.576, 8.299, 16.611], [9.095, 0.313, 12.845], [2.361, 2.371, 13.145], [3.827, 6.207, 13.025], [7.192, 7.478, 16.553], [3.59, 8.135, 14.768], [4.835, 3.092, 19.411]]}, "structure_after_r2SCAN": {"cell_angstrom": [10.5, 10.5, 30.0], "elements": "Si O O Si O O O O O O O O O O Si O O O O Si O Si O Si O O O Si O O Si O Si Si O O O O O Si O O Si Si Si Si Si O O O O O O Si Si O O O Si Si Si Si O O O O O O Si Si O O O O Hf O O Hf Hf O O Hf O O O O O Hf Hf O O Hf Hf O O Hf O O O O O Hf O O O Hf Hf Hf O O Hf O O O Hf O O O O O O O O Hf O Hf Hf Hf Hf O O O O O O O O Hf Hf Hf Hf O O O O O Mo Mo O O O O O Mo O Ti O O O Mo O O O O O O Ti Mo O O O O O Mo", "tags": "100111110011010010000000101011011001100100010100000110010011110011111001221221222221111112221121211121212221121212221122112211212111221212221111111111111111111111111111111111", "positions_angstrom": [[6.188, 5.699, 9.629], [6.033, 1.217, 6.192], [3.886, 8.082, 8.508], [4.736, 5.158, 12.262], [0.323, 2.0, 11.29], [10.387, 7.238, 11.435], [0.024, 0.708, 8.998], [1.021, 4.874, 11.916], [4.447, 2.524, 7.919], [1.002, 2.716, 5.156], [4.11, 3.687, 11.885], [7.929, 2.24, 11.378], [8.086, 0.843, 7.878], [1.63, 7.841, 9.708], [3.244, 1.565, 8.449], [6.092, 9.52, 7.725], [8.954, 5.161, 15.839], [9.304, 9.105, 7.927], [6.905, 5.936, 5.921], [1.547, 9.244, 5.759], [5.449, 5.414, 8.171], [9.769, 4.477, 8.388], [0.288, 3.91, 7.288], [2.596, 6.413, 5.882], [6.621, 0.092, 12.195], [10.462, 9.365, 5.48], [8.446, 10.315, 10.265], [6.982, 0.121, 6.895], [5.799, 4.681, 13.494], [7.202, 6.876, 9.66], [2.14, 1.703, 5.77], [9.007, 4.725, 11.455], [3.524, 7.851, 13.149], [4.805, 9.402, 8.696], [7.857, 9.764, 5.826], [9.025, 3.309, 9.216], [2.15, 8.115, 12.369], [8.753, 5.523, 7.698], [1.642, 5.239, 5.284], [3.842, 2.274, 12.642], [5.622, 3.816, 6.02], [9.032, 7.354, 5.864], [8.516, 5.862, 6.134], [7.994, 0.642, 11.562], [4.952, 2.414, 6.368], [0.974, 0.89, 10.285], [9.152, 8.893, 6.292], [4.192, 6.049, 5.863], [2.104, 0.169, 5.218], [2.278, 7.878, 5.177], [9.487, 4.816, 5.273], [2.427, 1.558, 9.88], [0.943, 9.936, 11.058], [5.515, 5.344, 6.536], [2.284, 7.912, 8.26], [5.234, 9.625, 10.223], [2.138, 6.531, 7.437], [2.01, 1.713, 7.407], [9.104, 10.472, 8.779], [1.111, 8.306, 11.145], [10.328, 5.636, 11.052], [8.153, 3.632, 10.553], [3.814, 0.082, 8.286], [1.738, 9.137, 7.363], [0.099, 5.362, 9.489], [3.458, 5.057, 19.148], [6.735, 4.194, 10.116], [4.148, 0.883, 11.89], [5.152, 10.101, 11.737], [0.465, 4.179, 5.698], [3.65, 2.209, 5.421], [5.089, 5.88, 10.889], [6.738, 10.457, 24.699], [1.49, 3.446, 24.716], [4.425, 10.396, 19.161], [1.491, 10.45, 24.704], [3.934, 6.943, 24.765], [1.841, 8.707, 20.631], [5.363, 3.446, 23.224], [9.178, 3.45, 24.762], [6.738, 3.453, 24.692], [0.118, 10.451, 23.232], [9.18, 6.953, 24.756], [6.483, 5.012, 16.15], [0.394, 8.691, 19.254], [3.976, 10.121, 17.096], [3.442, 1.915, 19.036], [9.718, 10.439, 19.495], [9.662, 3.436, 19.389], [1.49, 6.953, 24.714], [3.934, 3.441, 24.76], [0.12, 3.452, 23.241], [1.796, 5.212, 20.684], [0.35, 3.465, 21.113], [9.503, 5.201, 22.947], [7.626, 1.363, 17.283], [1.527, 8.698, 22.752], [5.626, 10.484, 21.075], [2.957, 10.517, 20.655], [5.58, 3.594, 18.333], [6.775, 8.7, 22.747], [7.022, 8.718, 20.637], [9.501, 8.702, 22.941], [6.11, 1.127, 18.825], [1.53, 5.203, 22.759], [8.033, 8.701, 24.329], [2.782, 1.693, 24.337], [7.038, 1.572, 20.633], [8.07, 3.516, 20.732], [6.776, 5.208, 22.743], [1.814, 1.716, 20.67], [3.933, 10.443, 24.763], [6.245, 6.071, 18.723], [9.18, 10.451, 24.755], [8.03, 1.701, 24.326], [6.773, 1.702, 22.741], [5.649, 6.88, 21.058], [2.875, 3.458, 20.971], [9.502, 1.704, 22.942], [4.247, 1.694, 22.941], [0.48, 10.472, 21.135], [2.945, 6.923, 20.747], [4.252, 5.197, 22.95], [2.782, 8.693, 24.338], [8.208, 10.418, 20.97], [7.087, 5.34, 20.531], [8.03, 5.201, 24.329], [9.75, 6.951, 19.359], [5.364, 10.447, 23.23], [0.45, 6.924, 21.114], [5.515, 3.434, 20.923], [8.354, 8.802, 19.062], [1.526, 1.706, 22.753], [4.25, 8.695, 22.947], [0.901, 3.91, 16.214], [6.74, 6.952, 24.708], [9.406, 10.489, 17.446], [0.121, 6.952, 23.238], [5.369, 6.947, 23.235], [2.785, 5.194, 24.343], [4.405, 7.07, 19.246], [8.248, 6.943, 20.804], [3.146, 8.695, 19.018], [8.461, 5.201, 18.881], [9.078, 3.023, 17.363], [9.11, 9.099, 15.141], [9.636, 0.171, 14.486], [7.481, 6.016, 17.152], [0.808, 0.201, 14.467], [4.026, 4.055, 15.736], [10.066, 3.268, 13.915], [8.97, 1.59, 15.41], [1.539, 8.597, 16.749], [9.827, 3.624, 15.721], [8.487, 1.634, 19.219], [0.81, 3.195, 12.544], [3.968, 7.082, 17.218], [7.041, 10.072, 16.686], [6.485, 2.479, 16.017], [5.466, 3.604, 15.009], [0.456, 5.188, 19.173], [4.683, 8.849, 12.636], [0.48, 1.729, 19.198], [9.18, 7.137, 17.38], [4.847, 2.237, 13.937], [5.641, 8.734, 19.186], [8.439, 8.967, 16.971], [3.208, 8.574, 16.541], [9.091, 0.305, 12.762], [2.316, 2.404, 13.158], [3.854, 6.269, 13.082], [6.92, 7.547, 16.583], [3.383, 8.288, 14.735], [4.308, 3.465, 19.445]]}, "run_times": ["melt and quench of 2 cells with the learned potential PET-MAD, 64 runs (174 atoms): 2,381 to 6,620 s each on 4 vCPUs (AMD EPYC, Intel Xeon).", "r²SCAN relaxation, 127 runs (174 atoms): 99 to 1,526 s each on 16 vCPUs (AMD EPYC, Intel Xeon).", "HSE06 single point, 4 runs (174 atoms): 614 to 946 s each on 16 vCPUs (AMD EPYC, Intel Xeon)."]}